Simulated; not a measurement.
{"formula": "C22H14BrN3", "space_group": "Cc", "property": "spin–orbit splittings at the band edges", "method": {"name": "r²SCAN with spin–orbit coupling", "program": "dft", "known_error": "In our tests on 11 semiconductors with no atom heavier than tellurium, r²SCAN's split-off energies were typically 5% under the measured ones (in Carrier and Wei, arXiv:cond-mat/0403409), while its gaps are usually too narrow, and its spin splittings have had only one test against measurement (Sakano et al., arXiv:1205.3005)."}, "notes": ["The bands, and so the gap, were made self-consistent with spin–orbit coupling, with no atom moved.", "Coordinates of k are in the reciprocal axes of the conventional cell.", "The remaining notes are on the crystal's structure and ground state.", "In a crystal of molecules, the gap in r²SCAN+rVV10 was typically 35 to 45% narrower than by G₀W₀ in our tests."], "values": {"r²SCAN_gap_without_the_coupling_eV": 2.49, "r²SCAN_gap_with_the_coupling_eV": 2.49, "valence_top_at": "zone-boundary point k = (0, 1, 0)", "conduction_bottom_at": "near k = (0.33, 0.08, −0.63)", "valence_spin_splitting_meV": 0, "valence_spin_splitting_coefficient_α_eV_Å": "under 0.05", "conduction_spin_splitting_meV": 0}, "structure": {"cell": {"a": 13.054, "b": 16.167, "c": 9.655, "beta": 125.07}, "sites": [["C", "4a", 0, 0.0074, 0], ["C", "4a", -0.0013, 0.0787, 0.5198], ["C", "4a", 0.0254, 0.3747, 0.7669], ["C", "4a", 0.0454, 0.4587, 0.7609], ["C", "4a", 0.0786, 0.1102, 0.2309], ["C", "4a", 0.0991, 0.3323, 0.919], ["C", "4a", 0.0978, 0.1185, 0.6678], ["C", "4a", 0.1043, 0.054, 0.1447], ["C", "4a", 0.1361, 0.4999, 0.4069], ["C", "4a", 0.1744, 0.1493, 0.3768], ["C", "4a", 0.1901, 0.3731, 0.0667], ["C", "4a", 0.1986, 0.3614, 0.6306], ["C", "4a", 0.2081, 0.459, 0.063], ["C", "4a", 0.2286, 0.0379, 0.2061], ["C", "4a", 0.2723, 0.327, 0.2295], ["C", "4a", 0.2971, 0.1309, 0.4365], ["C", "4a", 0.299, 0.4131, 0.7472], ["C", "4a", 0.3036, 0.4989, 0.7216], ["C", "4a", 0.3256, 0.0759, 0.353], ["C", "4a", 0.4041, 0.3621, 0.3246], ["C", "4a", 0.3959, 0.3724, 0.8969], ["C", "4a", 0.4031, 0.4537, 0.3525], ["H", "4a", -0.0178, 0.1224, 0.1848], ["H", "4a", 0.0879, 0.2662, 0.9239], ["H", "4a", 0.152, 0.4352, 0.397], ["H", "4a", 0.1541, 0.193, 0.4429], ["H", "4a", 0.2503, -0.0051, 0.1402], ["H", "4a", 0.236, 0.3324, 0.3076], ["H", "4a", 0.272, 0.2611, 0.2039], ["H", "4a", 0.3156, 0.2568, 0.8382], ["H", "4a", 0.4218, 0.063, 0.4008], ["H", "4a", 0.4414, 0.3511, 0.2493], ["H", "4a", 0.4658, 0.33, 0.4443], ["H", "4a", 0.4531, 0.1574, 0.1531], ["H", "4a", 0.471, 0.2599, 0.0013], ["H", "4a", 0.4909, -0.0082, 0.642], ["N", "4a", 0.1223, 0.3126, 0.5464], ["N", "4a", 0.1774, 0.1546, 0.7846], ["N", "4a", 0.3899, 0.2915, 0.9251], ["Br", "4a", 0.429, 0.1812, 0.6403]], "relaxed_in": "r²SCAN+rVV10", "starting_structure": "a measured one from the Crystallography Open Database"}, "ground_state": {"method": "r²SCAN+rVV10", "program": "dft", "energy_above_hull_meV_per_atom": 248, "magnetic_order": "none"}, "notes_on_the_results": {"notes": ["Without the coupling, neither edge is a threefold level that lies clear of the other bands, so no split-off energy is given.", "Spins at the valence edge: the band's two branches lie within 1 meV of each other. Near the zone-boundary point k = (0, 1, 0) they have no splitting that is linear in k, or one with a coefficient under 0.05 eV Å. The fit gives about 0.020, which is too small to be resolved here.", "Spins at the conduction edge: the band's two branches lie within 1 meV of each other. The edge lies 0.164 Å⁻¹ from the zone-boundary point k = (0, 0, 0.5), where time reversal makes them meet, and 10 meV lower than the band there. That is more than the splitting, so the edge has been moved by something else, and no linear coefficient describes it."]}, "run_times": {"this_property": ["r²SCAN single point, 2 runs (80 atoms): 19 s (12 k-points) and 26 s (60 k-points) on 16 vCPUs (Intel Xeon).", "r²SCAN single point with band energies, 3 runs (80 atoms, 12 k-points): from 23 s (bands at 28 k-points) to 1.8 min (bands at 11 k-points) on 16 vCPUs (Intel Xeon), summing to 3.1 min.", "r²SCAN+SOC single point with band energies (80 atoms, 12 k-points, with a search for the band edges over many further k-points): 2.0 min on 16 vCPUs (AMD EPYC).", "Together these used 95 vCPU-minutes."]}}